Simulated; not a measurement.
{"formula": "CrSn2F11", "space_group": "Iba2", "property": "Bader charges", "method": {"name": "r²SCAN+U (U = 1 eV on Cr), with Bader's analysis of the density", "program": "our DFT code", "known_error": "In our tests on over 100 crystals, our DFT code's and VASP's mean charges of an element differed by 0.01 e in the median, and by about 0.3 e at most, in perchlorates, where our DFT code's match a calculation with all the electrons."}, "notes": ["A Bader charge is not an oxidation state: in a salt it's usually smaller, and in an alloy it also counts how the atoms share the space.", "Our own script averages the atoms' charges, and gives any maximum of the density on a bond between two like atoms of a non-metal or metalloid to those atoms.", "The values leave out spin–orbit coupling.", "The remaining notes are on the crystal's structure and ground state.", "In our tests on five chlorides and bromides, the gap in r²SCAN with a U was up to 1.5 eV too narrow. We have tested no fluoride, whose gap may be several eV too narrow.", "r²SCAN+U can choose the wrong magnetic order, or give one to a crystal that really has none."], "caution": "The crystal's structure or ground state is in some doubt; see the notes after the results.", "values": {"mean_charges_e": {"Cr": 2.13, "Sn": 2.89, "F": -0.72}, "mean_basin_volumes_Å3": {"Cr": 7.9, "Sn": 9.0, "F": 12.6}}, "structure": {"cell": {"a": 7.699, "b": 8.966, "c": 9.552}, "sites": [["Cr", "4a", 0, 0, 0], ["Sn", "8c", 0.1265, 0.3143, 0.2291], ["F", "4b", 0, 0.5, 0.1473], ["F", "8c", 0.0936, 0.1174, 0.3483], ["F", "8c", 0.0971, 0.2028, 0.052], ["F", "8c", 0.1361, 0.2883, 0.7578], ["F", "8c", 0.161, 0.4191, 0.3985], ["F", "8c", 0.1822, 0.0633, 0.6221]], "relaxed_in": "r²SCAN+U (U = 1 eV on Cr)", "starting_structure": "a calculated one from the Alexandria database"}, "ground_state": {"method": "r²SCAN+U", "program": "our DFT code", "energy_above_hull_meV_per_atom": 89, "magnetic_order": "ferromagnetic", "kind_of_order_is_decided_in_this_method": false}, "notes_on_the_results": {"notes": ["The remaining notes are on the crystal's structure and ground state.", "The crystal's relaxation moved far from the starting structure.", "The crystal's relaxation began in space group Ibam with 28 atoms in the primitive cell, and didn't keep that symmetry.", "The magnetic order is undecided, since the lowest states are too close to rank with confidence.", "The gap depends on the order: in r²SCAN+U and on the same k-points, another state, with opposed spins and no net moment, has a gap that is 0.13 eV wider."]}, "run_times": {"this_property": ["Our DFT code, r²SCAN+U single point with Bader charges (28 atoms, 128 k-points, spin-polarised): 57 s on 16 vCPUs (AMD EPYC)."]}}